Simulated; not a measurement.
{"step": "CH3C(CH3)O* → CH3CCH3* + O*", "face": "C54-TiSi₂(111)", "about": "Part of a network of reactions for the thermal atomic layer deposition of TiSi2 on itself. The slab was cut from the crystal at rev-vdW-DF2's lattice (a = 4.805, b = 8.267, c = 8.541 Å), and is 6.9 Å thick, with its lowest 42% of atoms held and Si outermost. In rev-vdW-DF2 it had the lowest surface energy of 26 endings of 9 low-index faces that aren't polar, each in its smallest cell, at chemical potentials midway between those of the film's equilibria with its two neighbouring solids. In rev-vdW-DF2's tests of this slab with Cl, CO and an adatom, a finer k-mesh than the energies' moved an energy of adsorption by up to 0.01 eV (1.1%), a wider cell (where the site was the same) by 0.006 eV (0.5%), and more held layers by 0.04 eV (3.5%), where the percentages are of those energies' mean size. The film is taken to be this form of the crystal, though it may grow in another, or be amorphous.", "method": "Plane-wave PAW DFT in our DFT code. rev-vdW-DF2 made the structures and vibrations, from starts that learned potentials proposed, and r²SCAN+rVV10, optB88-vdW and RPBE are single points on those structures. optB88-vdW is close kin to rev-vdW-DF2, so their agreement shows little, and RPBE has no dispersion, so it binds large fragments too weakly. A star marks what is adsorbed. Each fragment is alone in its cell on a clean face, where a film that grows is crowded and rough. Energies are electronic, with no zero-point energy unless they say so. The slab is Ti24Si48, with its lowest 30 atoms held, in a cell of 1.36 nm² by 25 Å, with a dipole correction. Its k-mesh is 2×2 shifted for structures and 3×3 for energies, which are extrapolated from a Gaussian smearing of 0.2 eV. Each energy had a search for lower electronic states. rev-vdW-DF2's also tested for a magnet, and the other methods have spin only where it found one. Wavenumbers are with the slab held still, so by the reduced mass the stretch of a bond to one of its atoms is too low, by up to about half where that atom is much the lighter. Reactants and products are each at their lowest found, and apart, from runs that aren't among those timed here. Free molecules and solids were relaxed in rev-vdW-DF2 too, in cells and meshes of their own, and each method has one cutoff for them and the slab. Atoms count as bonded within 1.22 times the sum of their covalent radii plus 0.1 Å, and hollows of different stacking aren't told apart.", "search": "The learned potential PET-MAD began 18 scans and 40 guesses with the bonds half made, and refined the lowest, which it also tried at 24 other places. Another learned potential climbed from 32 copies of the lowest tops. DFT tried 3 of the lowest paths, and a lower one may exist. Moves between sites and conformers are taken to be faster than the step. One calculator jumped between all these structures, which is the likely cause of any warning on its trajectory's energy.", "known_errors": ["Against 15 barriers of small molecules on Ru, Rh, Ir and NiAl, derived from measurements (three are those of functionals that match molecular beams, one of them RPBE), the mean absolute error was 0.41 eV (46% of the mean size) in rev-vdW-DF2, 0.50 (55%) in r²SCAN+rVV10, 0.35 (39%) in optB88-vdW and 0.16 (18%) in RPBE. On average rev-vdW-DF2 put the 7 from the gas 0.56 eV (77%) too low, the 5 splittings on the surface 0.29 eV (31%) too low and the 3 recombinations 0.28 eV (22%) too high. In rev-vdW-DF2, 29 differences between them of over 0.2 eV (0.87 on average) were 58% off, and 86% had the right sign. So rev-vdW-DF2 missed our pass mark (0.2 eV and 25%, with differences under 50% off and 85% right in sign). RPBE met it. Trends between faces are barely tested. No measured case had a halogen, a precursor or a large ligand, or was on Mo or a silicide.", "A random 162 steps were searched again on PET-MAD alone, about three times as hard and from another seed. In rev-vdW-DF2 its top was over 0.1 eV lower (about 14% of a typical barrier) in 24, and that much higher in 11. Only 10 of the lower ones were converged saddles that lead to the products, and those were at most 0.5 eV lower.", "As a test of the program alone, VASP made r²SCAN+rVV10 single points on the same structures for 1099 steps of smaller fragments without spin. Its barriers differed from our DFT code's by a mean 0.004 eV (0.6% of their mean size), and by at most 0.03."], "outcome": "The top is a saddle that was converged on DFT's forces, with a negative curvature along its mode. DFT relaxations from its two sides gave the structures before and after it. Those could stop at 0.05 eV/Å, so either may be a shelf and no true minimum.", "top_above_the_reactants_eV": {"rev-vdW-DF2": 0.53, "r²SCAN+rVV10": 0.52, "optB88-vdW": 0.48, "RPBE": 0.6, "range": "0.12 eV, 23% of their mean size (0.05 eV without RPBE)"}, "top_above_the_free_molecule_eV": {"rev-vdW-DF2": -0.64, "r²SCAN+rVV10": -0.72, "optB88-vdW": -0.75, "RPBE": 0.49, "range": "1.24 eV, 191% of their mean size (0.11 eV without RPBE)", "signs": "differ, but only by RPBE's"}, "reaction_energy_eV": {"rev-vdW-DF2": -0.52, "r²SCAN+rVV10": -0.56, "optB88-vdW": -0.54, "RPBE": -0.5, "range": "0.06 eV, 11% of their mean size (0.04 eV without RPBE)", "signs": "agree"}, "rates": {"about": "By transition-state theory, at kT/h over the highest in free energy of the top and the two sides, with no tunnelling, diffusion or count of equivalent paths. Where two fragments meet, a constant is per site, and is to be multiplied by both coverages. The adsorbate's atoms vibrate harmonically on a rigid slab, with imaginary modes and those under 50 cm⁻¹ raised to that, which understates the entropy of what is loosely bound.", "°C": [200, 300, 400], "forward": {"rev-vdW-DF2_zero_point_change_to_the_top_eV": -0.07, "rev-vdW-DF2_prefactor_over_the_top_at_300_°C_per_s": "1.3e+13", "log10_rate_constant_per_s": {"rev-vdW-DF2": [8.1, 9.0, 9.7], "r²SCAN+rVV10": [8.2, 9.1, 9.7], "optB88-vdW": [8.7, 9.5, 10.1], "RPBE": [7.4, 8.5, 9.2], "range": [1.3, 1.0, 0.9], "range_without_RPBE": [0.6, 0.5, 0.4]}}, "backward": {"rev-vdW-DF2_zero_point_change_to_the_top_eV": -0.02, "rev-vdW-DF2_prefactor_over_the_top_at_300_°C_per_s": "4.7e+12", "log10_rate_constant_per_s": {"rev-vdW-DF2": [1.6, 3.6, 5.0], "r²SCAN+rVV10": [1.3, 3.3, 4.7], "optB88-vdW": [2.0, 3.9, 5.2], "RPBE": [1.1, 3.2, 4.6], "range": [0.9, 0.7, 0.6], "range_without_RPBE": [0.7, 0.6, 0.5]}}, "from_the_gas": {"about": "Of an ideal gas that is trapped at every collision, and then either leaves or takes this step, on 15 sites a nm².", "collisions_per_site_and_s_at_10_Pa": [11000.0, 9600.0, 8900.0], "log10_chance_per_collision": {"rev-vdW-DF2": [0.0, -0.3, -0.8], "r²SCAN+rVV10": [0.0, -0.1, -0.4], "optB88-vdW": [0.0, 0.0, -0.2], "RPBE": [-10.9, -9.9, -9.1], "range": [10.9, 9.9, 8.9], "range_without_RPBE": [0.0, 0.3, 0.6]}}}, "in_rev-vdW-DF2": {"apart": {"CH3C(CH3)O*": "C to 1 Si; O to 1 Si and 1 Ti", "CH3CCH3*": "C to 1 Si and 1 Ti", "O*": "O to 1 Si and 1 Ti"}, "along_the_path": {"before": {"eV_against_the_top_on_the_structures_mesh": -0.47, "parting_C5–O10_Å": 1.51, "bonded": "C to 1 Si; O to 1 Si and 1 Ti"}, "top": {"eV_against_the_top_on_the_structures_mesh": 0.0, "parting_C5–O10_Å": 2.12, "bonded": "C to 1 Si; O to 1 Si and 1 Ti"}, "after": {"eV_against_the_top_on_the_structures_mesh": -0.35, "parting_C5–O10_Å": 2.99, "bonded": "C to 1 Si; O to 1 Si and 1 Ti"}}, "at_the_top": {"bonds_to_the_slab_Å": {"C5–Si(s)": [1.93], "O10–Si(s)": [1.68], "O10–Ti(s)": [2.02]}, "own_bonds_Å": {"C1–C5": 1.49, "C5–C6": 1.49}, "bader_charge_e": -1.65, "bader_charges_e": {"C1": 0.02, "C5": -0.5, "C6": 0.01, "O10": -1.34}, "work_function_eV": {"clean": 4.68, "with_it": 4.15}, "d_band_centre_of_the_bonded_atoms_when_clean_eV": 1.13, "largest_move_of_a_slab_atom_Å": 0.34, "wavenumbers_cm-1": "307i 92 121 145 167 235 262 279 331 399 477 590 865 892 943 972 1139 1170 1318 1333 1387 1403 1413 1429 2903 2910 2961 2965 2999 3014", "structure_Å": "C1 0.00 0.00 2.24; H2 -0.65 0.30 3.07; H3 -0.51 -0.75 1.61; H4 0.89 -0.50 2.67; C5 0.49 1.18 1.47; C6 0.94 2.31 2.34; H7 0.09 2.71 2.93; H8 1.66 1.91 3.07; H9 1.42 3.13 1.79; O10 -1.43 1.82 0.86; Si(s) 1.13 0.94 -0.33; Ti(s) -0.77 2.58 -0.90; Si(s) -2.32 0.64 0.07"}}, "notes": ["No barrier was sought between the gas and its adsorbed state."], "run_times": ["a search for a fragment's poses with the learned potential PET-MAD (82 atoms): 490 s on 16 vCPUs (AMD EPYC).", "a search for a step's saddles with the learned potential PET-MAD (82 atoms): 297 s on 16 vCPUs (Intel Xeon).", "rev-vdW-DF2 search for a saddle and its ends in our DFT code, with the learned potential PET-MAD choosing the steps (82 atoms): 611 s on 16 vCPUs (AMD EPYC).", "rev-vdW-DF2 relaxation of a slab in our DFT code (72 atoms): 25 s on 16 vCPUs (AMD EPYC).", "rev-vdW-DF2 single point on a slab in our DFT code, with a search for lower electronic states, 3 runs (72 to 82 atoms): 14 to 357 s each on 16 vCPUs (AMD EPYC, Intel Xeon).", "r²SCAN+rVV10 single point on a slab in our DFT code, with a search for lower electronic states, 2 runs (72 to 82 atoms): 85 to 333 s each on 16 vCPUs (AMD EPYC, Intel Xeon).", "optB88-vdW single point on a slab in our DFT code, with a search for lower electronic states, 2 runs (72 to 82 atoms): 27 to 48 s each on 16 vCPUs (AMD EPYC).", "RPBE single point on a slab in our DFT code, with a search for lower electronic states, 2 runs (72 to 82 atoms): 19 to 37 s each on 16 vCPUs (AMD EPYC).", "searches for saddles and their ends with a learned potential, and not DFT (82 atoms): 25 s on one shared H100.", "rev-vdW-DF2 force constants of an adsorbate by finite differences in our DFT code, 2 runs (82 atoms): 346 to 545 s each on 16 vCPUs (AMD EPYC, Intel Xeon)."]}